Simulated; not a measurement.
{"material": "amorphous La₅₄Al₄₆ oxide", "family": "amorphous high-κ oxides", "design": {"base": "La", "second": "Al", "second_percent": 46, "third": null, "third_percent": 0, "fourth": null, "fourth_percent": 0, "nitrogen": 0}, "nominal_atomic_percent": {"Al": 18.4, "La": 21.6, "O": 60.0}, "method": "One cell of this glass, which learned potentials quenched from the melt and DFT then relaxed. One cell's values scatter about the glass's. Springs kept the hot anions from pairing. So fast a quench leaves more disorder than a real glass has, and the composition may really crystallise or unmix. VASP then calculated the cells in r²SCAN+rVV10 at one k-point, without spin. A cell counts as relaxed if no force is over 0.15 eV/Å. A learned potential proposes how the ions follow a strain or a field, and directions in which it slides are pinned. That can leave one cell's modulus a fifth too high. The moduli are Voigt's averages, an upper bound. Neighbours are counted within 1.32 times the cation's usual distance to its three nearest anions, and their means are over the cations. The mean bond length averages each kind of bond's median. The formation energy is from the elements' crystals and molecules, whose runs had their own cutoff and k-meshes, with no correction. The electrons' responses are plain r²SCAN's. The spectrum is of independent electrons on a finer mesh, with the empty bands raised by HSE06's shift. Tauc's line is fitted where α is 30,000 to 200,000 per cm, and no gap is given where it ends well below the cells' lowest transitions. The index is at 633 nm, from ε∞ in a finite field, with that spectrum's dispersion.", "check_against_measurements": {"summary": "Against measurements on dense films and bulk glasses of oxides and oxynitrides, this method's mean error, and its root-mean-square error in a change, were: density 1% low and 5% (45 cases); Young's modulus 18% low and 21% (29 cases); index 1% high and 3% (34 cases); dielectric constant κ 3% low and 37% (76 cases); Tauc gap 13% low and 23% (31 cases, and 1 with no value). Over amorphous materials of all sorts, they were 1% high and 2% for 50 bond lengths, and 1% high and 13% for 53 coordination numbers. No formation energy or thermal conductivity was compared.", "properties": {"density": {"bar": "met", "least_change_taken_as_resolved": "12%"}, "Young's modulus": {"bar": "missed, with an error in a change of 21% (23% among films), against a bar of 11% and 64% for predicting no change", "least_change_taken_as_resolved": "26%"}, "refractive index": {"bar": "missed, with an error in a change of 4.1% among films, against a bar of 3.5% and 19% for predicting no change", "least_change_taken_as_resolved": "7%"}, "dielectric constant κ": {"bar": "missed, with an error in a change of 37% (45% among films), against a bar of 15% and 90% for predicting no change", "least_change_taken_as_resolved": "57%"}, "Tauc gap": {"bar": "missed, with an error in a change of 23%, against a bar of 9% and 39% for predicting no change", "least_change_taken_as_resolved": "26%"}, "mean bond length": {"bar": "missed, with an error in a change of 2.7% among films, against a bar of 2% and 22% for predicting no change", "least_change_taken_as_resolved": "4%"}, "mean coordination number": {"bar": "missed, with an error in a change of 13% (15% among films), against a bar of 10% and 69% for predicting no change", "least_change_taken_as_resolved": "17%"}}}, "known_limit": "In the comparison with measurements, five of nine films with much La or Zr had a calculated κ of 1.6 to 1.8 times the measured one, though two of LaLuO₃ had a third too little. So a rise in κ that comes from adding either may not be real.", "atoms_in_the_cell": {"Al": 19, "La": 21, "O": 60}, "density_g_per_cm3": 4.985, "youngs_modulus_gpa": 97.344, "mean_coordination": 5.6, "mean_bond_length_angstrom": 2.235, "formation_energy_ev_per_atom": -3.509, "static_dielectric_constant": 16.675, "refractive_index": 1.891, "tauc_gap_ev": 5.687, "bulk_modulus_gpa": 91.726, "shear_modulus_gpa": 36.786, "electronic_dielectric_constant": 3.49, "hse06_gap_between_levels_at_gamma_ev": 5.361, "failures": [], "structure_from_the_learned_potential": {"cubic_cell_side_angstrom": 11.347, "positions_angstrom": {"Al": [[7.075, 2.126, 10.18], [11.011, 4.548, 1.884], [1.247, 2.767, 0.283], [8.979, 3.207, 3.99], [8.782, 8.439, 10.574], [9.427, 0.139, 4.925], [1.146, 9.778, 9.042], [0.0, 0.135, 7.283], [10.988, 8.76, 4.452], [6.871, 10.673, 11.217], [6.245, 7.051, 7.005], [2.017, 5.749, 1.01], [10.161, 2.545, 9.39], [6.633, 3.551, 1.887], [6.88, 1.241, 4.225], [4.463, 6.762, 4.607], [2.737, 7.448, 10.069], [5.113, 6.693, 9.365], [2.857, 9.216, 3.862]], "La": [[10.954, 3.226, 6.406], [11.329, 5.795, 9.516], [0.703, 6.067, 4.834], [0.672, 1.061, 3.304], [3.306, 0.782, 9.549], [3.288, 1.021, 5.796], [10.184, 11.319, 10.851], [4.245, 4.015, 10.967], [5.513, 7.548, 1.237], [8.151, 5.381, 11.039], [4.249, 0.617, 1.878], [8.049, 6.224, 3.94], [6.571, 3.808, 6.596], [3.487, 3.96, 3.638], [3.933, 9.184, 7.505], [3.079, 4.646, 7.328], [9.134, 8.642, 7.352], [8.785, 9.51, 2.249], [6.007, 9.638, 4.594], [7.09, 0.247, 7.839], [0.977, 9.183, 1.259]], "O": [[10.863, 10.146, 8.588], [4.29, 8.077, 10.45], [9.628, 11.137, 6.606], [9.991, 7.732, 3.421], [3.387, 5.957, 9.356], [1.886, 8.22, 8.744], [3.267, 2.879, 8.893], [5.73, 9.996, 1.033], [6.026, 0.683, 10.406], [2.895, 1.707, 3.571], [2.62, 10.38, 2.563], [1.591, 7.137, 11.342], [7.911, 9.866, 9.899], [2.974, 6.019, 5.147], [3.702, 5.604, 1.39], [4.692, 11.314, 7.697], [10.948, 1.671, 8.092], [7.116, 9.722, 6.574], [1.293, 8.433, 3.904], [5.888, 7.997, 8.434], [5.604, 5.476, 4.35], [8.228, 11.244, 0.826], [5.844, 5.778, 10.646], [4.13, 8.048, 3.409], [0.755, 5.169, 7.348], [7.151, 5.221, 1.911], [9.892, 1.781, 4.403], [9.344, 7.239, 9.413], [1.755, 4.417, 11.199], [8.706, 1.606, 9.752], [11.329, 2.16, 10.629], [4.268, 3.205, 5.821], [5.066, 7.769, 5.915], [2.788, 1.879, 0.289], [1.278, 3.8, 4.947], [7.054, 1.599, 5.919], [10.877, 8.026, 6.02], [7.041, 3.202, 0.187], [9.844, 4.174, 8.946], [1.011, 5.616, 2.425], [4.967, 3.024, 1.916], [1.872, 10.947, 7.907], [5.45, 5.62, 7.737], [10.153, 9.006, 0.185], [8.725, 4.063, 5.493], [10.502, 10.381, 4.095], [0.488, 2.971, 1.853], [1.618, 10.326, 10.624], [7.939, 11.176, 4.018], [7.796, 6.835, 6.307], [11.195, 11.119, 1.565], [3.487, 9.982, 5.312], [5.331, 0.53, 3.948], [7.04, 8.183, 3.181], [7.435, 2.657, 3.25], [7.767, 7.689, 0.427], [0.824, 0.895, 5.828], [6.508, 2.745, 8.647], [9.815, 4.472, 3.145], [10.368, 5.146, 0.37]]}}, "structure_relaxed_by_dft": {"cubic_cell_side_angstrom": 11.35, "positions_angstrom": {"Al": [[7.083, 2.131, 10.184], [11.018, 4.55, 1.895], [1.251, 2.767, 0.276], [8.974, 3.205, 3.986], [8.787, 8.449, 10.576], [9.416, 0.14, 4.947], [1.156, 9.792, 9.042], [11.338, 0.146, 7.298], [10.994, 8.763, 4.462], [6.866, 10.678, 11.219], [6.252, 7.056, 7.0], [2.025, 5.753, 1.006], [10.154, 2.552, 9.398], [6.633, 3.554, 1.887], [6.88, 1.236, 4.217], [4.465, 6.759, 4.609], [2.748, 7.459, 10.066], [5.12, 6.692, 9.354], [2.858, 9.205, 3.85]], "La": [[10.943, 3.224, 6.388], [11.333, 5.798, 9.516], [0.702, 6.079, 4.837], [0.657, 1.061, 3.306], [3.318, 0.793, 9.552], [3.284, 1.004, 5.814], [10.196, 11.326, 10.864], [4.26, 4.024, 10.981], [5.524, 7.543, 1.231], [8.164, 5.387, 11.045], [4.244, 0.607, 1.87], [8.059, 6.225, 3.943], [6.561, 3.805, 6.591], [3.473, 3.95, 3.643], [3.948, 9.194, 7.511], [3.064, 4.627, 7.321], [9.131, 8.633, 7.356], [8.796, 9.526, 2.26], [5.997, 9.642, 4.596], [7.119, 0.263, 7.841], [0.964, 9.171, 1.264]], "O": [[10.874, 10.16, 8.591], [4.307, 8.073, 10.444], [9.614, 11.159, 6.634], [10.001, 7.731, 3.43], [3.388, 5.968, 9.34], [1.906, 8.238, 8.737], [3.258, 2.88, 8.888], [5.717, 10.008, 1.031], [6.022, 0.697, 10.421], [2.879, 1.692, 3.575], [2.623, 10.364, 2.547], [1.602, 7.14, 11.339], [7.911, 9.872, 9.902], [2.97, 6.021, 5.141], [3.715, 5.621, 1.375], [4.709, 11.313, 7.687], [10.952, 1.694, 8.094], [7.13, 9.726, 6.567], [1.289, 8.429, 3.898], [5.901, 8.0, 8.43], [5.607, 5.472, 4.353], [8.228, 11.245, 0.822], [5.854, 5.774, 10.635], [4.137, 8.04, 3.403], [0.746, 5.157, 7.36], [7.163, 5.223, 1.915], [9.882, 1.78, 4.411], [9.355, 7.254, 9.41], [1.768, 4.417, 11.205], [8.708, 1.595, 9.752], [11.325, 2.163, 10.632], [4.26, 3.189, 5.818], [5.062, 7.763, 5.918], [2.79, 1.87, 0.286], [1.282, 3.789, 4.96], [7.071, 1.598, 5.909], [10.882, 8.02, 6.028], [7.041, 3.211, 0.185], [9.81, 4.188, 8.993], [1.027, 5.605, 2.429], [4.965, 3.024, 1.905], [1.883, 10.972, 7.916], [5.453, 5.625, 7.734], [10.163, 9.01, 0.175], [8.706, 4.07, 5.485], [10.496, 10.38, 4.126], [0.49, 2.968, 1.85], [1.609, 10.327, 10.635], [7.938, 11.172, 4.021], [7.806, 6.838, 6.303], [11.177, 11.105, 1.588], [3.474, 9.974, 5.307], [5.327, 0.534, 3.937], [7.056, 8.194, 3.195], [7.436, 2.654, 3.243], [7.775, 7.697, 0.428], [0.808, 0.892, 5.837], [6.52, 2.752, 8.652], [9.832, 4.473, 3.165], [10.38, 5.164, 0.384]]}}, "run_times": ["melt and quench on the learned potential PET-MAD-S 1.6 (with VASP's single points, to correct its pressure), 6 runs (100 atoms): 6,415 to 7,854 s each on 4 vCPUs (AMD EPYC, Intel Xeon).", "r²SCAN+rVV10 relaxation in VASP, 6 runs (100 atoms): 487 to 1,734 s each on 16 vCPUs (AMD EPYC).", "r²SCAN response to a field in VASP, 4 runs (100 atoms): 1,866 to 3,140 s each on 16 vCPUs (AMD EPYC, Intel Xeon).", "r²SCAN+rVV10 force constants in VASP, 4 runs (100 atoms): 800 to 1,309 s each on 16 vCPUs (AMD EPYC).", "r²SCAN+rVV10 elastic constants in VASP, 6 runs (100 atoms): 1,202 to 2,981 s each on 16 vCPUs (AMD EPYC).", "HSE06 levels in VASP, 4 runs (100 atoms): 283 to 625 s each on 16 vCPUs (AMD EPYC, Intel Xeon).", "r²SCAN optical spectrum in VASP, 4 runs (100 atoms): 892 to 1,790 s each on 16 vCPUs (AMD EPYC)."]}